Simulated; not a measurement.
{"formula": "YNi2Al5", "space_group": "Immm", "property": "relaxed structure and formation energy", "method": {"name": "r²SCAN", "program": "dft", "known_error": "On alloys and other crystals with few anions or none in our tests, it missed measured formation enthalpies by 0.05 eV per atom and volumes by 1.5% on average. Its competing phases and elements may have used any of our builds. Put on one zero, their energies agreed within 0.13 meV per atom in nine of ten, but about one magnetic run in fifty ended in another state."}, "notes": ["A learned potential took the relaxation's first steps, and DFT finished it. No distortion of lower symmetry was looked for, except any that an order of spins or orbitals brings, so the crystal may be unstable against one.", "The hull is built from a list of measured and predicted phases of these elements, in the same method. Most of those were relaxed by a learned potential and then loosely by DFT, which in a few left the potential's cell as it was.", "In our tests the cohesive energies of 22 transition metals missed by 0.4 eV per atom on average, and a compound carries its elements' errors in proportion.", "The states at the Fermi level are averaged over about 0.1 eV.", "A label such as Al1 counts that element's sites, in the structure's order.", "The formation energy is relative to hcp Y (ferromagnetic in r²SCAN, unlike the real metal; the moments lower that metal by about 40 meV per Y atom), ferromagnetic fcc Ni and fcc Al.", "Our list of phases has no other structure of this formula, so none was compared."], "structure": {"cell": {"a": 3.898, "b": 7.054, "c": 9.39}, "sites": [["Y", "2a", 0, 0, 0], ["Ni", "4j", 0.5, 0, 0.2562], ["Al", "2d", 0.5, 0, 0.5], ["Al", "8l", 0, 0.1892, 0.3418]], "relaxed_in": "r²SCAN", "before_relaxation": {"source": "a calculated one, made by putting other elements into a structure from the Materials Project or the Crystallography Open Database and relaxing it with the learned potential PET-OMat", "space_group": "Immm", "cell": {"a": 3.892, "b": 7.12, "c": 9.428}, "sites": [["Y", "2a", 0, 0, 0], ["Ni", "4j", 0.5, 0, 0.2543], ["Al", "2d", 0.5, 0, 0.5], ["Al", "8l", 0, 0.19, 0.344]]}}, "values": {"formation_energy_eV_per_atom": -0.607, "energy_above_hull_meV_per_atom": 10, "cohesive_energy_eV_per_atom": 4.53, "band_gap_eV": 0.0, "states_at_fermi_level_per_eV_per_atom": 0.28, "unenhanced_sommerfeld_coefficient_mJ_per_K2_per_mol_of_atoms": 0.67, "density_g_per_cm3": 4.39, "volume_Å3_per_atom": 16.14, "magnetic_order": "none", "dimensions_of_bonding": 3, "is_polar": false, "nearest_neighbours_Å": {"Ni–Al": 2.29, "Y–Ni": 3.1}, "neighbours": {"Y": "4 Ni at 3.10 Å and 14 Al (8 at 3.29, 4 at 3.48 and 2 at 3.53 Å)", "Ni": "7 Al (1 at 2.29, 2 at 2.38 and 4 at 2.50 Å) and 2 Y at 3.10 Å", "Al1": "2 Ni at 2.29 Å (180° apart), 8 Al at 2.79 Å and 2 Y at 3.53 Å", "Al2": "3 Ni (1 at 2.38 and 2 at 2.50 Å), 6 Al at 2.67 to 2.97 Å and 3 Y (2 at 3.29 and 1 at 3.48 Å)"}, "shortest_distances_of_other_pairs_Å": {"Y–Y": 3.9, "Ni–Ni": 3.9}, "lowest_mixture_of_other_formulas": [{"formula": "Ni2Al3", "space_group": "P-3m1", "share_of_atoms": 0.625, "formation_energy_eV_per_atom": -0.64, "structure_is_from": "the Materials Project"}, {"formula": "YAl2", "space_group": "Fd-3m", "share_of_atoms": 0.375, "formation_energy_eV_per_atom": -0.581, "structure_is_from": "the Materials Project"}], "energy_above_that_mixture_meV_per_atom": 10}, "notes_on_the_results": {"notes": ["The relaxed crystal is itself among the listed phases, one built by analogy with a form of CeNi₂Al₅.", "No lower state came from starting with parallel spins."]}, "run_times": {"relaxation_and_ground_state": ["r²SCAN single point, 5 runs (8 atoms): from 6 s (288 k-points, light settings) to 14 s (288 k-points, spin-polarised, light settings) on 4 vCPUs (AMD EPYC), summing to 50 s.", "r²SCAN relaxation, 2 runs (8 atoms): 7 s (288 k-points, 5 steps) and 9 s (720 k-points, 4 steps) on 16 vCPUs (AMD EPYC).", "r²SCAN single point with band energies (8 atoms, 360 k-points, bands at 286 k-points): 9 s on 16 vCPUs (AMD EPYC).", "Together these used 10 vCPU-minutes."]}}